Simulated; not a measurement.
{"material": "Ba₀.₅Sr₀.₅HfO₃/BaZrO₃ on BaZrO₃(001)", "family": "junctions of perovskite oxides", "design": {"substrate": "BaZrO3", "face": "001", "first": "Ba0.5Sr0.5HfO3", "second": "BaZrO3"}, "junction": "Ba₀.₅Sr₀.₅HfO₃/BaZrO₃ on BaZrO₃(001)", "structure": "perovskite", "substrate": "BaZrO₃", "face": "(001)", "method": {"program": "dft", "version": "0.2.0 for most permittivities and relaxations of superlattices", "settings": "PAW at 520 eV. Each layer is relaxed in r²SCAN as a strained bulk crystal. Its band edges are those of a dielectric-dependent hybrid, which is PBE0 with its share of exact exchange set once to the inverse of the layer's electronic permittivity in r²SCAN. r²SCAN adds the shifts from a finer k-mesh and from spin–orbit coupling. The potentials at the atoms of an r²SCAN superlattice line up the two layers, whose middles are held while the interfaces relax, and the barriers are the mean of its two interfaces'."}, "check_against_measurements": {"summary": "The barrier for holes was compared with five measured junctions (Schafranek et al., 2011; Treske et al., 2015; Baniecki et al., 2017; Kim et al., 2019; Hoffmann et al., 2026), which are too few for a verdict. Two of the five are photoemission values that their authors think 0.3 and 0.4 eV too small, and two more junctions were left out since laboratories disagree. Its mean error was 0.58 eV in a value, more than the measured values' mean size of 0.34 eV, and 0.43 eV in a change between two junctions, which beats predicting no change (0.73 eV) only through one of the five. Two barriers calculated as 1.1 eV were measured as 0.16 and 0.30 eV, and one calculated as −0.54 eV as 0.15 eV. HSE06, which hadn't been chosen beforehand, did better on the same five, with 0.37 eV in a value and 0.16 eV in a change. The barrier for electrons did worse than predicting no change, with a mean error of 1.2 eV on six junctions, whose values were derived from valence offsets and gaps, or from tunnelling fits that their authors call underestimates (Kim et al., 2017 and 2019; Cho et al., 2021). Alloys and the gaps are unchecked.", "properties": {"barrier for holes": {"bar": "missed, with too few cases, an error in a change of 0.43 eV, against a bar of 0.35 and 0.73 for predicting no change, and an error in a value of 0.58 eV, against a bar of 0.17", "least_change_taken_as_resolved": "0.75 eV"}}, "failed": {"barrier for electrons": "an error in a change of 0.83 eV, against a bar of 0.13 and 0.27 for predicting no change"}}, "warnings": "An alloy is one small ordered cell, the interfaces are undoped, and the atoms don't vibrate. Whether a layer could be grown, or would relax its strain, separate or take another structure, is untested. Each bulk layer keeps a centre of inversion, so a ferroelectric is calculated unpolarised. The superlattice's free planes can polarise. In five junctions with a titanate, barring their moves in the plane changed the r²SCAN line-up by up to 0.05 eV. Relaxed in the DFT code's r²SCAN, eleven alloys' lattice constants lay from 0.1% below to 0.8% above the interpolated ones, so an alloy's strains can be out by that much. Two B cations in equal amounts are in rock-salt order, whose gap may be far from a random alloy's. The layers share an AO plane at one interface and a BO₂ plane at the other, and the barriers are the mean of the two. Those planes leave no charge even where the cations' valences differ, so any electron gas is left out.", "definitions": "The barrier for electrons is the second layer's conduction edge less the first's, and that for holes is the first's valence edge less the second's. Of the four methods, the last is the result, and the only one that the check against measurements speaks of. The substrate only sets the lattice in the plane. Strain is positive under tension, against a lattice that in an alloy is interpolated linearly between calculated ones.", "barriers_from_the_first_layer_into_the_second_eV": {"r²SCAN": {"electrons": -0.575, "holes": -0.008}, "HSE06": {"electrons": -0.633, "holes": 0.0}, "dielectric-dependent hybrid": {"electrons": -0.682, "holes": -0.092}, "that hybrid with spin–orbit coupling": {"electrons": -0.649, "holes": -0.1}}, "calculated_alignment": "straddling (type I)", "layers": [{"material": "Ba₀.₅Sr₀.₅HfO₃", "is_an_ordered_model_of_an_alloy": true, "strains_along_the_cell_vectors_in_the_plane_percent": [1.76, 1.76], "principal_strains_in_the_plane_percent": [1.76, 1.76], "strain_along_the_growth_percent": -0.91, "mean_bonds_A": {"Hf–O": 2.099}, "mean_B_O_B_angles_degrees": {"in the plane": 170.5, "across the plane": 163.1}, "electronic_permittivity_r2scan": 4.21, "share_of_exact_exchange": 0.238, "orbitals_of_the_edges_r2scan": {"valence": {"O 2p": 0.996}, "conduction": {"O 2p": 0.016, "Hf 5d": 0.981}}, "gap_eV": {"r²SCAN": 4.316, "HSE06": 5.324, "dielectric-dependent hybrid": 5.969, "that hybrid with spin–orbit coupling": 5.913}, "structure_before_relaxing_A": {"symbols": ["O", "O", "O", "O", "O", "O", "O", "O", "O", "O", "O", "O", "Hf", "Hf", "Hf", "Hf", "Ba", "Sr", "Ba", "Sr"], "cell": [[5.947, 0.0, 0.0], [0.0, 5.947, 0.0], [0.0, 0.0, 8.177822]], "positions": [[1.338075, 1.635425, -0.204462], [4.311575, 1.338075, 0.204462], [1.635425, 4.608925, -0.204462], [4.608925, 4.311575, 0.204462], [0.297326, 0.0, 2.044456], [2.676174, 2.9735, 2.044456], [1.338075, 1.635425, 4.293373], [4.311575, 1.338075, 3.884449], [1.635425, 4.608925, 4.293373], [4.608925, 4.311575, 3.884449], [-0.297326, 0.0, 6.133367], [3.270826, 2.9735, 6.133367], [0.0, 0.0, 0.0], [2.9735, 2.9735, 0.0], [0.0, 0.0, 4.088911], [2.9735, 2.9735, 4.088911], [2.9735, 0.0, 2.044456], [0.0, 2.9735, 2.044456], [2.9735, 0.0, 6.133367], [0.0, 2.9735, 6.133367]]}, "structure_after_relaxing_A": {"symbols": ["O", "O", "O", "O", "O", "O", "O", "O", "O", "O", "O", "O", "Hf", "Hf", "Hf", "Hf", "Ba", "Sr", "Ba", "Sr"], "cell": [[5.947, 0.0, 0.0], [0.0, 5.947, 0.0], [0.0, 0.0, 8.188842]], "positions": [[1.413156, 1.56048, 7.916628], [4.422019, 1.448483, 0.024178], [1.524981, 4.498517, 8.164664], [4.533844, 4.38652, 0.272214], [0.192186, 0.229825, 2.047211], [2.711876, 2.813059, 2.047211], [1.413156, 1.56048, 4.366635], [4.422019, 1.448483, 4.070243], [1.524981, 4.498517, 4.118599], [4.533844, 4.38652, 3.822207], [5.754814, -0.229825, 6.141632], [3.235124, 3.133941, 6.141632], [0.0, -0.0, 0.0], [2.9735, 2.9735, 0.0], [0.0, -0.0, 4.094421], [2.9735, 2.9735, 4.094421], [2.986023, -0.013843, 2.047211], [0.031465, 2.928679, 2.047211], [2.960977, 0.013843, 6.141632], [-0.031465, 3.018321, 6.141632]]}}, {"material": "BaZrO₃", "is_an_ordered_model_of_an_alloy": false, "strains_along_the_cell_vectors_in_the_plane_percent": [0.0, 0.0], "principal_strains_in_the_plane_percent": [0.0, 0.0], "strain_along_the_growth_percent": 0.01, "mean_bonds_A": {"Zr–O": 2.103}, "mean_B_O_B_angles_degrees": {"in the plane": 179.7, "across the plane": 179.6}, "electronic_permittivity_r2scan": 4.48, "share_of_exact_exchange": 0.223, "orbitals_of_the_edges_r2scan": {"valence": {"O 2p": 1.0}, "conduction": {"Zr 4d": 1.0}}, "gap_eV": {"r²SCAN": 3.732, "HSE06": 4.691, "dielectric-dependent hybrid": 5.195, "that hybrid with spin–orbit coupling": 5.163}, "structure_before_relaxing_A": {"symbols": ["O", "O", "O", "O", "O", "O", "O", "O", "O", "O", "O", "O", "Zr", "Zr", "Zr", "Zr", "Ba", "Ba", "Ba", "Ba"], "cell": [[5.947, 0.0, 0.0], [0.0, 5.947, 0.0], [0.0, 0.0, 8.41]], "positions": [[1.338075, 1.635425, -0.210258], [4.311575, 1.338075, 0.210258], [1.635425, 4.608925, -0.210258], [4.608925, 4.311575, 0.210258], [0.297338, 0.0, 2.1025], [2.676162, 2.9735, 2.1025], [1.338075, 1.635425, 4.415258], [4.311575, 1.338075, 3.994742], [1.635425, 4.608925, 4.415258], [4.608925, 4.311575, 3.994742], [-0.297338, 0.0, 6.3075], [3.270838, 2.9735, 6.3075], [0.0, 0.0, 0.0], [2.9735, 2.9735, 0.0], [0.0, 0.0, 4.205], [2.9735, 2.9735, 4.205], [2.9735, 0.0, 2.1025], [0.0, 2.9735, 2.1025], [2.9735, 0.0, 6.3075], [0.0, 2.9735, 6.3075]]}, "structure_after_relaxing_A": {"symbols": ["O", "O", "O", "O", "O", "O", "O", "O", "O", "O", "O", "O", "Zr", "Zr", "Zr", "Zr", "Ba", "Ba", "Ba", "Ba"], "cell": [[5.947, 0.0, 0.0], [0.0, 5.947, 0.0], [0.0, 0.0, 8.410526]], "positions": [[1.486929, 1.486549, 8.405404], [4.460429, 1.486951, 0.005122], [1.486571, 4.460049, 8.405404], [4.460071, 4.460451, 0.005122], [0.007461, -0.000198, 2.102632], [2.966039, 2.973302, 2.102632], [1.486929, 1.486549, 4.210385], [4.460429, 1.486951, 4.200141], [1.486571, 4.460049, 4.210385], [4.460071, 4.460451, 4.200141], [5.939539, 0.000198, 6.307895], [2.980961, 2.973698, 6.307895], [-0.0, -0.0, 0.0], [2.9735, 2.9735, 0.0], [-0.0, -0.0, 4.205263], [2.9735, 2.9735, 4.205263], [2.973296, -0.000427, 2.102632], [0.000204, 2.973073, 2.102632], [2.973704, 0.000427, 6.307895], [-0.000204, 2.973927, 6.307895]]}}], "superlattice": {"thicknesses_A": {"Ba₀.₅Sr₀.₅HfO₃": 22.5, "BaZrO₃": 27.3}, "atoms_held": [1, 3, 6, 8, 11, 14, 17, 20, 23, 26, 29, 31, 34, 36, 39, 42, 45, 48, 51, 53, 56, 59, 63, 66, 70, 73, 76, 79, 82, 85, 89, 92, 95, 98, 102, 105, 108, 111, 115, 118], "structure_before_relaxing_A": {"symbols": ["O", "O", "O", "O", "O", "O", "O", "O", "O", "O", "O", "O", "O", "O", "O", "O", "O", "O", "O", "O", "O", "O", "O", "O", "O", "O", "O", "O", "O", "O", "O", "O", "O", "Hf", "Hf", "Hf", "Hf", "Hf", "Hf", "Hf", "Hf", "Hf", "Hf", "Hf", "Ba", "Ba", "Ba", "Sr", "Sr", "Sr", "Ba", "Ba", "Sr", "Sr", "Sr", "O", "O", "O", "O", "O", "O", "O", "O", "O", "O", "O", "O", "O", "O", "O", "O", "O", "O", "O", "O", "O", "O", "O", "O", "O", "O", "O", "O", "O", "O", "O", "O", "O", "O", "O", "O", "O", "O", "O", "Zr", "Zr", "Zr", "Zr", "Zr", "Zr", "Zr", "Zr", "Zr", "Zr", "Zr", "Zr", "Zr", "Ba", "Ba", "Ba", "Ba", "Ba", "Ba", "Ba", "Ba", "Ba", "Ba", "Ba", "Ba", "Ba"], "cell": [[5.947, 0.0, 0.0], [0.0, 5.947, 0.0], [0.0, 0.0, 49.853525]], "positions": [[1.413156, 1.56048, 49.581311], [1.413156, 1.56048, 7.916628], [1.413156, 1.56048, 16.10547], [4.422019, 1.448483, 8.21302], [4.422019, 1.448483, 16.401862], [1.524981, 4.498517, 49.829347], [1.524981, 4.498517, 8.164664], [1.524981, 4.498517, 16.353506], [4.533844, 4.38652, 8.461056], [4.533844, 4.38652, 16.649898], [0.192186, 0.229825, 2.047211], [0.192186, 0.229825, 10.236053], [0.192186, 0.229825, 18.424895], [2.711876, 2.813059, 2.047211], [2.711876, 2.813059, 10.236053], [2.711876, 2.813059, 18.424895], [1.413156, 1.56048, 4.366635], [1.413156, 1.56048, 12.555477], [1.413156, 1.56048, 20.744319], [4.422019, 1.448483, 4.070243], [4.422019, 1.448483, 12.259085], [4.422019, 1.448483, 20.447927], [1.524981, 4.498517, 4.118599], [1.524981, 4.498517, 12.307441], [1.524981, 4.498517, 20.496283], [4.533844, 4.38652, 3.822207], [4.533844, 4.38652, 12.011049], [4.533844, 4.38652, 20.199891], [5.754814, 5.717175, 6.141632], [5.754814, 5.717175, 14.330474], [3.235124, 3.133941, 6.141632], [3.235124, 3.133941, 14.330474], [3.235124, 3.133941, 22.519316], [-0.0, -0.0, -0.0], [-0.0, -0.0, 8.188842], [-0.0, -0.0, 16.377684], [2.9735, 2.9735, 8.188842], [2.9735, 2.9735, 16.377684], [-0.0, -0.0, 4.094421], [-0.0, -0.0, 12.283263], [-0.0, -0.0, 20.472105], [2.9735, 2.9735, 4.094421], [2.9735, 2.9735, 12.283263], [2.9735, 2.9735, 20.472105], [2.986023, 5.933157, 2.047211], [2.986023, 5.933157, 10.236053], [2.986023, 5.933157, 18.424895], [0.031465, 2.928679, 2.047211], [0.031465, 2.928679, 10.236053], [0.031465, 2.928679, 18.424895], [2.960977, 0.013843, 6.141632], [2.960977, 0.013843, 14.330474], [5.915535, 3.018321, 6.141632], [5.915535, 3.018321, 14.330474], [5.915535, 3.018321, 22.519316], [1.486929, 1.486549, 24.616825], [1.486929, 1.486549, 33.027351], [1.486929, 1.486549, 41.437877], [4.460429, 1.486951, 24.627069], [4.460429, 1.486951, 33.037595], [4.460429, 1.486951, 41.448121], [4.460429, 1.486951, 0.005122], [1.486571, 4.460049, 24.616825], [1.486571, 4.460049, 33.027351], [1.486571, 4.460049, 41.437877], [4.460071, 4.460451, 24.627069], [4.460071, 4.460451, 33.037595], [4.460071, 4.460451, 41.448121], [4.460071, 4.460451, 0.005122], [0.007461, 5.946802, 26.724579], [0.007461, 5.946802, 35.135105], [0.007461, 5.946802, 43.545631], [2.966039, 2.973302, 26.724579], [2.966039, 2.973302, 35.135105], [2.966039, 2.973302, 43.545631], [1.486929, 1.486549, 28.832332], [1.486929, 1.486549, 37.242858], [1.486929, 1.486549, 45.653384], [4.460429, 1.486951, 28.822088], [4.460429, 1.486951, 37.232614], [4.460429, 1.486951, 45.64314], [1.486571, 4.460049, 28.832332], [1.486571, 4.460049, 37.242858], [1.486571, 4.460049, 45.653384], [4.460071, 4.460451, 28.822088], [4.460071, 4.460451, 37.232614], [4.460071, 4.460451, 45.64314], [5.939539, 0.000198, 22.519316], [5.939539, 0.000198, 30.929842], [5.939539, 0.000198, 39.340368], [5.939539, 0.000198, 47.750894], [2.980961, 2.973698, 30.929842], [2.980961, 2.973698, 39.340368], [2.980961, 2.973698, 47.750894], [-0.0, -0.0, 24.621947], [-0.0, -0.0, 33.032473], [-0.0, -0.0, 41.442999], [2.9735, 2.9735, 24.621947], [2.9735, 2.9735, 33.032473], [2.9735, 2.9735, 41.442999], [2.9735, 2.9735, -0.0], [-0.0, -0.0, 28.82721], [-0.0, -0.0, 37.237736], [-0.0, -0.0, 45.648262], [2.9735, 2.9735, 28.82721], [2.9735, 2.9735, 37.237736], [2.9735, 2.9735, 45.648262], [2.973296, 5.946573, 26.724579], [2.973296, 5.946573, 35.135105], [2.973296, 5.946573, 43.545631], [0.000204, 2.973073, 26.724579], [0.000204, 2.973073, 35.135105], [0.000204, 2.973073, 43.545631], [2.973704, 0.000427, 22.519316], [2.973704, 0.000427, 30.929842], [2.973704, 0.000427, 39.340368], [2.973704, 0.000427, 47.750894], [5.946796, 2.973927, 30.929842], [5.946796, 2.973927, 39.340368], [5.946796, 2.973927, 47.750894]]}, "structure_after_relaxing_A": {"symbols": ["O", "O", "O", "O", "O", "O", "O", "O", "O", "O", "O", "O", "O", "O", "O", "O", "O", "O", "O", "O", "O", "O", "O", "O", "O", "O", "O", "O", "O", "O", "O", "O", "O", "Hf", "Hf", "Hf", "Hf", "Hf", "Hf", "Hf", "Hf", "Hf", "Hf", "Hf", "Ba", "Ba", "Ba", "Sr", "Sr", "Sr", "Ba", "Ba", "Sr", "Sr", "Sr", "O", "O", "O", "O", "O", "O", "O", "O", "O", "O", "O", "O", "O", "O", "O", "O", "O", "O", "O", "O", "O", "O", "O", "O", "O", "O", "O", "O", "O", "O", "O", "O", "O", "O", "O", "O", "O", "O", "O", "Zr", "Zr", "Zr", "Zr", "Zr", "Zr", "Zr", "Zr", "Zr", "Zr", "Zr", "Zr", "Zr", "Ba", "Ba", "Ba", "Ba", "Ba", "Ba", "Ba", "Ba", "Ba", "Ba", "Ba", "Ba", "Ba"], "cell": [[5.947, 0.0, 0.0], [0.0, 5.947, 0.0], [0.0, 0.0, 49.853525]], "positions": [[1.484099, 1.481233, 49.649847], [1.413156, 1.56048, 7.916628], [1.415116, 1.559467, 16.111344], [4.422019, 1.448483, 8.21302], [4.424283, 1.451203, 16.403681], [1.495952, 4.469994, 49.832172], [1.524981, 4.498517, 8.164664], [1.523513, 4.497531, 16.358122], [4.533844, 4.38652, 8.461056], [4.532075, 4.389115, 16.653318], [0.167919, 0.208739, 2.040846], [0.192186, 0.229825, 10.236053], [0.185684, 0.229708, 18.432572], [2.732472, 2.831202, 2.049517], [2.711876, 2.813059, 10.236053], [2.71793, 2.816243, 18.43246], [1.403669, 1.570133, 4.347892], [1.413156, 1.56048, 12.555477], [1.399103, 1.576036, 20.751976], [4.41362, 1.438072, 4.070793], [4.422019, 1.448483, 12.259085], [4.411338, 1.441445, 20.465678], [1.536455, 4.507951, 4.1155], [1.524981, 4.498517, 12.307441], [1.535768, 4.51281, 20.504011], [4.547334, 4.373367, 3.826537], [4.533844, 4.38652, 12.011049], [4.544237, 4.377426, 20.225601], [5.75817, 5.718123, 6.14008], [5.754814, 5.717175, 14.330474], [3.233207, 3.132619, 6.142173], [3.235124, 3.133941, 14.330474], [3.215381, 3.122282, 22.53486], [0.015037, -0.005224, -0.014051], [0.0, 0.0, 8.188842], [-7.5e-05, 0.000139, 16.381748], [2.9735, 2.9735, 8.188842], [2.974183, 2.973145, 16.381683], [-0.000149, -0.003477, 4.09028], [0.0, 0.0, 12.283263], [-0.000143, 0.004658, 20.48496], [2.979237, 2.974942, 4.09491], [2.9735, 2.9735, 12.283263], [2.968551, 2.974188, 20.485102], [2.985865, 5.934612, 2.026466], [2.986023, 5.933157, 10.236053], [2.987057, 5.930281, 18.436405], [0.044744, 2.92229, 2.052557], [0.031465, 2.928679, 10.236053], [0.031382, 2.929285, 18.430669], [2.960362, 0.01575, 6.137875], [2.960977, 0.013843, 14.330474], [5.915261, 3.018809, 6.141311], [5.915535, 3.018321, 14.330474], [5.899076, 3.031302, 22.522872], [1.399566, 1.574097, 24.389187], [1.486929, 1.486549, 33.027351], [1.484931, 1.488966, 41.401837], [4.406334, 1.449109, 24.620699], [4.460429, 1.486951, 33.037595], [4.458537, 1.485387, 41.450962], [4.470508, 1.474691, 0.014168], [1.522595, 4.512294, 24.590324], [1.486571, 4.460049, 33.027351], [1.488604, 4.462531, 41.436284], [4.492845, 4.427832, 24.79942], [4.460071, 4.460451, 33.037595], [4.462007, 4.458956, 41.481423], [4.514324, 4.42269, 0.186645], [0.107561, 6.039788, 26.713039], [0.007461, 5.946802, 35.135105], [0.057604, 5.992244, 43.547369], [2.866371, 2.883892, 26.712942], [2.966039, 2.973302, 35.135105], [2.915631, 2.929505, 43.544867], [1.506406, 1.466909, 28.914544], [1.486929, 1.486549, 37.242858], [1.492993, 1.480918, 45.748207], [4.477373, 1.503455, 28.808867], [4.460429, 1.486951, 37.232614], [4.464384, 1.490835, 45.636545], [1.470167, 4.443224, 28.827247], [1.486571, 4.460049, 37.242858], [1.482989, 4.456927, 45.65938], [4.442828, 4.477547, 28.732541], [4.460071, 4.460451, 37.232614], [4.455263, 4.466146, 45.536999], [5.777711, -0.218714, 22.534917], [5.910631, -0.026318, 30.924626], [5.939539, 0.000198, 39.340368], [5.83506, -0.08803, 47.754117], [3.009529, 3.000372, 30.924682], [2.980961, 2.973698, 39.340368], [3.082235, 3.067966, 47.744566], [-0.015625, 0.00702, 24.608602], [0.0, 0.0, 33.032473], [0.004248, 0.004065, 41.444015], [2.966597, 2.987496, 24.608176], [2.9735, 2.9735, 33.032473], [2.969384, 2.970245, 41.442337], [2.979797, 2.961104, -0.014086], [0.006788, 0.006105, 28.818932], [0.0, 0.0, 37.237736], [-0.004423, -0.004841, 45.650306], [2.96552, 2.966348, 28.818925], [2.9735, 2.9735, 37.237736], [2.979216, 2.977428, 45.644587], [2.975979, 5.941568, 26.730093], [2.973296, 5.946573, 35.135105], [2.973299, 5.947581, 43.541893], [-0.00626, 2.975416, 26.710211], [0.000204, 2.973073, 35.135105], [0.000537, 2.973251, 43.543889], [2.956779, 0.016288, 22.557844], [2.976379, -0.003487, 30.928115], [2.973704, 0.000427, 39.340368], [2.973434, -0.000767, 47.731678], [5.944102, 2.975576, 30.925883], [5.946796, 2.973927, 39.340368], [5.952466, 2.969419, 47.753053]]}}, "run_times": ["r²SCAN relaxation of a strained layer in the DFT code, 4 runs (20 atoms): 74 to 140 s each on 16 vCPUs (AMD EPYC, Intel Xeon).", "r²SCAN bands and permittivity of a strained layer in the DFT code, 2 runs (20 atoms): 113 to 288 s each on 16 vCPUs (AMD EPYC, Intel Xeon).", "r²SCAN, HSE06, dielectric-dependent hybrid and spin–orbit levels of a strained layer in the DFT code, 2 runs (20 atoms): 157 to 431 s each on 16 vCPUs (AMD EPYC, Intel Xeon).", "r²SCAN relaxation of the superlattice (120 atoms): 668 s on 16 vCPUs (Intel Xeon)."]}